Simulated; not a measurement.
{"formula": "NdScO3", "space_group": "Pnma", "property": "relaxed structure and ground state", "method": {"name": "r²SCAN", "program": "VASP 6.6.1", "in_general": "The crystal is relaxed with density functional theory in VASP, a plane-wave PAW code, using r²SCAN, a meta-GGA functional, with spin. DFT starts from a learned potential's guess (PET-MAD or PET-OMat) where that lies near the starting structure, and from the starting structure too where the guess goes far. A few collinear magnetic orders are tried wherever a moment survives, and the relaxation keeps the starting symmetry unless such an order lowers it. All this is at 0 K, for perfectly ordered crystals, without zero-point energy, spin–orbit coupling, a Hubbard U or long-range dispersion forces. VASP gives the energies, forces and stresses, and our own optimiser moves the atoms and the cell, with the stress corrected for the finite cutoff.", "caveats": ["Holding 4f in the core leaves false steps in formation energy. Beyond La's own error against measurement, our sesquioxides in plain r²SCAN are bound too weakly by 0.4 eV for each Pr, 0.2 for Nd and 0.1 for Sm, Gd or Lu, and too strongly by 0.1 for Tb to Er and 0.25 for Tm.", "The steps are smaller in halides and alloys. The energy above competing phases mostly cancels these steps. A frozen 4f shell overstates the lanthanides' contraction. In our r²SCAN tests against measured cells, insulators' volumes were typically 2% too large with Pr or Nd and 1 to 2% too small with Dy to Tm, against 0.5% too large with Y, La or Lu.", "Our PAW files hold the 4f electrons of Nd in the core, as those of a trivalent ion, so its 4f moments and levels are left out unless a method treats that shell by name."]}, "notes": ["Nd is calculated as trivalent, with its 4f electrons held in the core, so their moment and levels are left out.", "Holding 4f in the core leaves false steps in formation energy. Beyond La's own error against measurement, our sesquioxides in plain r²SCAN are bound too weakly by 0.4 eV for each Pr, 0.2 for Nd and 0.1 for Sm, Gd or Lu, and too strongly by 0.1 for Tb to Er and 0.25 for Tm. The steps are smaller in halides and alloys. The energy above competing phases mostly cancels these steps. A frozen 4f shell overstates the lanthanides' contraction. In our r²SCAN tests against measured cells, insulators' volumes were typically 2% too large with Pr or Nd and 1 to 2% too small with Dy to Tm, against 0.5% too large with Y, La or Lu."], "values": {"volume_Å3_per_atom": 12.96, "density_g_per_cm3": 6.08, "formation_energy_eV_per_atom": -3.804, "band_gap_eV": 4.91, "least_direct_gap_eV": 4.91, "magnetic_order_without_4f_moments": "none"}, "structure": {"cell": {"a": 5.794, "b": 8.018, "c": 5.579}, "sites": [["Nd", "4c", 0.0557, 0.25, 0.4846], ["Sc", "4a", 0, 0, 0], ["O", "4c", 0.4603, 0.25, 0.6082], ["O", "8d", 0.2003, 0.5572, 0.6992]], "relaxed_in": "r²SCAN", "starting_structure": "a measured one from the Crystallography Open Database", "before_relaxation": {"space_group": "Pnma", "cell": {"a": 5.777, "b": 8.007, "c": 5.581}, "sites": [["Nd", "4c", 0.0526, 0.25, 0.4872], ["Sc", "4a", 0, 0, 0], ["O", "4c", 0.4573, 0.25, 0.6056], ["O", "8d", 0.1961, 0.5573, 0.6983]]}}, "measured": ["Measured at an unlisted temperature: a = 5.777 Å, b = 8.007 Å and c = 5.581 Å (Liferovich and Mitchell, Journal of Solid State Chemistry 177, 2188, 2004; COD 1532827). The relaxed volume is 0.4% larger. In the measured cell, the relaxed fractional coordinates put every atom within 0.03 Å of its measured place."], "notes_on_the_results": {"notes": ["Relaxed NdScO₃: space group Pnma, 20 atoms in the primitive cell, 12.96 Å³ per atom, 6.08 g/cm³", "Neighbours: Nd has 8 O at 2.34 to 2.86 Å [1 more O at 3.35 Å]. Sc has 6 O (2 at 2.09 and 4 at 2.11 Å) [ScO₆ octahedron]. O1 has 2 Sc at 2.11 Å (144° apart) and 2 Nd at 2.34 and 2.44 Å. O2 has 2 Sc at 2.09 and 2.11 Å (146° apart) and 3 Nd (1 at 2.37, 1 at 2.63 and 1 at 2.86 Å). The shortest Nd–Sc distance is 3.26 Å and Nd–Nd 3.90 Å.", "Formation energy: −3.804 eV per atom, from double hcp Nd (space group P6_3/mmc), hcp Sc (space group P6_3/mmc, ferromagnetic in r²SCAN, unlike the real metal; the moments lower it by about 40 meV per atom) and O₂ molecules.", "Magnetism: no moments survive from a start with parallel spins. Nd's 4f moment is left out, since its 4f electrons are held in the core.", "Band gap (r²SCAN): 4.91 eV, direct, at Γ."]}, "run_times": {"this_calculation": ["The learned potential PET-OMat, first guess at the structure, which DFT may not use (20 atoms): 8 s on 4 vCPUs (AMD EPYC).", "VASP, r²SCAN single point, 2 runs (20 atoms): 6.9 min (24 k-points, spin-polarised, light settings) and 7.9 min (90 k-points) on 4 vCPUs (AMD EPYC).", "The learned potential PET-OMat, finite-difference Hessian to precondition DFT's relaxation (20 atoms): 12 s on 4 vCPUs (AMD EPYC).", "VASP, r²SCAN relaxation (20 atoms, 24 k-points, 2 steps): 2.9 min on 16 vCPUs (AMD EPYC).", "VASP, r²SCAN single point with band energies (20 atoms, 36 k-points, bands at 76 k-points): 12 min on 16 vCPUs (AMD EPYC).", "Together these used 5.0 vCPU-hours."]}}